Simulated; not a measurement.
{"material": "amorphous In₅₁Ga₃₉Zn₁₀ oxide", "family": "amorphous oxide semiconductors", "design": {"base": "In", "second": "Zn", "second_percent": 10, "third": "Ga", "third_percent": 39, "fourth": null, "fourth_percent": 0}, "nominal_atomic_percent": {"Ga": 15.92, "In": 20.82, "O": 59.18, "Zn": 4.08}, "method": "One cell of this glass, which learned potentials quenched from the melt and DFT then relaxed. One cell's values scatter about the glass's. Springs kept the hot anions from pairing. So fast a quench leaves more disorder than a real glass has, and the composition may really crystallise or unmix. VASP then calculated the cells in r²SCAN+rVV10 at one k-point, without spin. A cell counts as relaxed if no force is over 0.15 eV/Å. A learned potential proposes how the ions follow a strain or a field, and directions in which it slides are pinned. That can leave one cell's modulus a fifth too high. The moduli are Voigt's averages, an upper bound. Neighbours are counted within 1.32 times the cation's usual distance to its three nearest anions, and their means are over the cations. The mean bond length averages each kind of bond's median. The formation energy is from the elements' crystals and molecules, whose runs had their own cutoff and k-meshes, with no correction. The electrons' responses are plain r²SCAN's. The spectrum is of independent electrons on a finer mesh, with the empty bands raised by HSE06's shift. Tauc's line is fitted where α is 30,000 to 200,000 per cm, and no gap is given where it ends well below the cells' lowest transitions. The index is at 633 nm, from ε∞ in a finite field, with that spectrum's dispersion.", "check_against_measurements": {"summary": "Against measurements on dense films and bulk glasses of oxides and oxynitrides, this method's mean error, and its root-mean-square error in a change, were: density 1% low and 5% (45 cases); Young's modulus 18% low and 21% (29 cases); index 1% high and 3% (34 cases); dielectric constant κ 3% low and 37% (76 cases); Tauc gap 13% low and 23% (31 cases, and 1 with no value). Over amorphous materials of all sorts, they were 1% high and 2% for 50 bond lengths, and 1% high and 13% for 53 coordination numbers. No formation energy or thermal conductivity was compared.", "properties": {"density": {"bar": "met", "least_change_taken_as_resolved": "12%"}, "Young's modulus": {"bar": "missed, with an error in a change of 21% (23% among films), against a bar of 11% and 64% for predicting no change", "least_change_taken_as_resolved": "26%"}, "refractive index": {"bar": "missed, with an error in a change of 4.1% among films, against a bar of 3.5% and 19% for predicting no change", "least_change_taken_as_resolved": "7%"}, "dielectric constant κ": {"bar": "missed, with an error in a change of 37% (45% among films), against a bar of 15% and 90% for predicting no change", "least_change_taken_as_resolved": "57%"}, "mean bond length": {"bar": "missed, with an error in a change of 2.7% among films, against a bar of 2% and 22% for predicting no change", "least_change_taken_as_resolved": "4%"}, "mean coordination number": {"bar": "missed, with an error in a change of 13% (15% among films), against a bar of 10% and 69% for predicting no change", "least_change_taken_as_resolved": "17%"}}}, "atoms_in_the_cell": {"Ga": 16, "In": 20, "O": 58, "Zn": 4}, "density_g_per_cm3": 6.136, "youngs_modulus_gpa": 96.61, "mean_coordination": 5.025, "mean_bond_length_angstrom": 2.041, "formation_energy_ev_per_atom": -1.854, "bulk_modulus_gpa": 109.925, "shear_modulus_gpa": 35.688, "failures": [], "structure_from_the_learned_potential": {"cubic_cell_side_angstrom": 10.822, "positions_angstrom": {"Ga": [[0.193, 5.904, 1.745], [2.772, 5.832, 6.864], [1.961, 6.278, 9.822], [7.299, 5.34, 9.017], [6.496, 3.664, 4.165], [2.032, 0.085, 1.461], [10.179, 1.854, 8.409], [1.37, 2.917, 1.741], [1.755, 0.476, 6.36], [0.259, 8.886, 0.199], [9.277, 3.068, 2.863], [4.813, 6.979, 10.538], [4.005, 2.846, 7.027], [9.379, 1.38, 5.544], [10.107, 4.505, 10.019], [0.492, 6.632, 4.697]], "In": [[6.067, 8.431, 8.057], [7.627, 2.398, 10.504], [7.01, 5.305, 1.339], [2.07, 1.654, 9.561], [3.77, 5.398, 2.669], [0.238, 9.938, 3.76], [5.021, 0.491, 4.999], [5.794, 8.423, 2.845], [8.762, 9.891, 9.327], [4.402, 2.189, 1.959], [3.146, 8.735, 5.511], [7.824, 0.233, 2.523], [1.526, 3.42, 4.755], [10.077, 7.281, 7.883], [9.217, 4.514, 6.178], [7.693, 9.278, 5.513], [5.213, 10.561, 10.697], [4.598, 3.702, 10.117], [5.673, 5.982, 5.892], [2.553, 9.42, 9.123]], "O": [[8.296, 8.523, 7.657], [0.861, 0.921, 7.998], [6.46, 6.402, 7.768], [1.886, 6.236, 2.473], [1.428, 6.305, 8.054], [8.482, 1.747, 4.005], [4.602, 8.526, 9.595], [3.992, 7.213, 6.639], [7.4, 7.137, 2.248], [4.478, 7.176, 1.492], [5.404, 1.763, 6.624], [5.328, 5.147, 3.966], [6.428, 10.197, 3.937], [9.573, 2.649, 6.9], [1.261, 9.294, 2.049], [8.447, 4.396, 0.01], [0.734, 5.33, 10.758], [1.331, 10.628, 10.589], [2.727, 2.636, 0.523], [5.54, 2.165, 3.694], [1.775, 5.441, 5.315], [0.206, 0.538, 5.256], [0.979, 1.243, 2.426], [10.678, 3.928, 1.865], [3.847, 0.148, 1.668], [3.715, 0.306, 9.347], [8.491, 1.914, 1.497], [4.122, 4.602, 6.578], [6.982, 7.416, 4.887], [5.647, 1.845, 0.214], [3.029, 10.764, 4.909], [7.856, 4.346, 3.019], [6.484, 3.685, 9.146], [3.302, 3.077, 8.683], [9.936, 6.449, 6.002], [0.118, 2.926, 9.667], [9.194, 5.344, 8.499], [7.215, 4.37, 5.718], [3.695, 5.659, 9.904], [8.272, 0.218, 6.443], [2.194, 9.629, 7.143], [6.566, 6.376, 10.418], [9.382, 9.819, 0.522], [10.116, 6.254, 3.382], [6.669, 10.259, 9.124], [9.034, 9.507, 3.517], [10.313, 3.539, 4.538], [3.965, 8.056, 3.752], [5.089, 4.27, 1.324], [1.994, 7.978, 10.555], [10.625, 8.801, 9.125], [2.462, 2.255, 6.129], [8.671, 1.179, 9.168], [1.119, 8.33, 4.811], [2.718, 3.467, 3.021], [10.211, 7.344, 0.902], [5.71, 9.719, 6.469], [6.56, 9.755, 1.306]], "Zn": [[8.719, 8.372, 1.619], [8.292, 6.429, 3.888], [6.632, 0.592, 7.539], [2.701, 8.014, 2.237]]}}, "structure_relaxed_by_dft": {"cubic_cell_side_angstrom": 10.758, "positions_angstrom": {"Ga": [[0.105, 5.851, 1.791], [2.821, 5.736, 6.869], [2.023, 6.277, 9.818], [7.345, 5.407, 9.082], [6.381, 3.625, 4.196], [1.918, 0.127, 1.504], [10.084, 2.087, 8.215], [1.365, 3.026, 1.671], [1.788, 0.436, 6.388], [0.103, 8.772, 0.308], [9.233, 2.74, 2.642], [4.876, 7.006, 10.505], [4.047, 2.833, 7.033], [9.411, 1.447, 5.408], [10.068, 4.544, 10.169], [0.689, 6.505, 4.596]], "In": [[5.997, 8.488, 8.0], [7.525, 2.429, 10.442], [6.924, 5.176, 1.555], [1.965, 1.686, 9.506], [3.703, 5.481, 2.803], [0.243, 9.755, 3.925], [5.027, 0.479, 5.004], [5.716, 8.294, 2.952], [8.821, 9.986, 9.087], [4.334, 2.174, 1.973], [3.264, 8.682, 5.568], [7.953, 10.621, 2.281], [1.556, 3.197, 4.697], [10.075, 7.225, 7.823], [9.194, 4.582, 5.501], [7.618, 9.35, 5.521], [5.127, 10.491, 10.608], [4.513, 3.71, 10.093], [5.773, 5.977, 5.917], [2.371, 9.382, 9.168]], "O": [[8.328, 8.574, 7.547], [0.742, 0.944, 7.947], [6.485, 6.464, 7.827], [1.726, 6.283, 2.687], [1.491, 6.325, 8.055], [8.671, 1.299, 3.743], [4.536, 8.538, 9.56], [4.037, 7.126, 6.663], [7.317, 7.046, 2.282], [4.376, 7.128, 1.491], [5.444, 1.743, 6.649], [5.387, 5.203, 3.919], [6.409, 10.148, 3.806], [9.574, 2.856, 6.668], [1.104, 9.263, 2.092], [8.325, 4.374, 0.126], [0.899, 5.275, 0.072], [1.165, 10.617, 10.59], [2.726, 2.662, 0.489], [5.338, 2.182, 3.779], [1.795, 5.213, 5.355], [0.286, 0.535, 5.258], [0.981, 1.388, 2.46], [10.496, 3.878, 1.684], [3.756, 0.121, 1.66], [3.577, 0.323, 9.32], [8.542, 1.616, 1.253], [4.222, 4.562, 6.524], [6.967, 7.456, 4.888], [5.579, 1.822, 0.237], [3.03, 10.657, 4.873], [7.776, 3.914, 2.984], [6.415, 3.776, 9.141], [3.224, 3.119, 8.631], [10.011, 6.402, 5.961], [0.081, 2.973, 9.613], [9.218, 5.519, 8.755], [7.179, 4.285, 5.728], [3.782, 5.7, 9.791], [8.238, 0.37, 6.38], [2.204, 9.551, 7.166], [6.708, 6.553, 10.507], [9.094, 9.624, 0.444], [10.007, 5.984, 3.494], [6.651, 10.277, 9.038], [9.014, 9.181, 3.719], [10.3, 3.239, 4.282], [3.858, 7.842, 3.759], [5.002, 4.274, 1.359], [1.939, 7.942, 10.679], [10.623, 8.761, 9.111], [2.53, 2.179, 6.138], [8.524, 1.348, 8.92], [1.2, 8.216, 4.912], [2.696, 3.546, 2.972], [9.941, 7.187, 0.884], [5.522, 9.55, 6.295], [6.446, 9.44, 1.19]], "Zn": [[8.011, 7.967, 0.705], [8.566, 7.195, 3.759], [6.849, 0.964, 7.647], [2.636, 8.02, 2.134]]}}, "run_times": ["melt and quench on the learned potential PET-MAD-S 1.6 (with VASP's single points, to correct its pressure), 6 runs (98 atoms): 1,984 to 4,363 s each on 16 vCPUs (AMD EPYC, Intel Xeon).", "r²SCAN+rVV10 relaxation in VASP, 6 runs (98 atoms): 1,064 to 22,163 s each on 16 vCPUs (AMD EPYC, Intel Xeon).", "r²SCAN response to a field in VASP, 4 runs (98 atoms): 1,553 to 2,670 s each on 16 vCPUs (AMD EPYC, Intel Xeon).", "r²SCAN+rVV10 force constants in VASP, 4 runs (98 atoms): 1,607 to 2,796 s each on 16 vCPUs (AMD EPYC, Intel Xeon).", "r²SCAN+rVV10 elastic constants in VASP, 6 runs (98 atoms): 1,261 to 4,406 s each on 16 vCPUs (AMD EPYC, Intel Xeon).", "HSE06 levels in VASP, 4 runs (98 atoms): 394 to 785 s each on 16 vCPUs (AMD EPYC, Intel Xeon).", "r²SCAN optical spectrum in VASP, 4 runs (98 atoms): 1,133 to 3,589 s each on 16 vCPUs (AMD EPYC, Intel Xeon)."]}